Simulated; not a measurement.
{"formula": "YBi2O4I", "space_group": "P4/mmm", "property": "relaxed structure and formation energy", "method": {"name": "r²SCAN", "program": "dft", "known_error": "On oxides and halides in our tests, it missed measured formation enthalpies by 0.07 eV per atom and volumes by 1% on average. Its competing phases and elements may have used one too. Put on one zero, their energies agreed within 0.13 meV per atom in nine of ten, but about one magnetic run in fifty ended in another state."}, "notes": ["A learned potential took the relaxation's first steps, and DFT finished it. No distortion of lower symmetry was looked for, except any that an order of spins or orbitals brings, so the crystal may be unstable against one.", "The values with spin–orbit coupling rest on a further run, with no atom moved. All the others leave it out. In our tests on four compounds of Pb, formation energies lay 0.12 eV per atom below measured enthalpies on average without the coupling, and 0.03 below with it.", "The hull is built from a list of measured and predicted phases of these elements, in the same method. Most of those were relaxed by a learned potential and then loosely by DFT, which in a few left the potential's cell as it was.", "In our tests the cohesive energies of 22 transition metals missed by 0.4 eV per atom on average, and a compound carries its elements' errors in proportion.", "Without spin–orbit coupling, which lowers free atoms of Tl, Pb, Bi and Po, the cohesive energy is too high.", "Our list of phases has no other structure of this formula, so none was compared.", "The gap in r²SCAN is typically 20 to 30% too narrow, by our tests.", "With spin–orbit coupling a gap in r²SCAN is usually too narrow, so it needn't be nearer the real one than the gap without."], "values": {"formation_energy_eV_per_atom": -2.093, "energy_above_hull_meV_per_atom": 0, "cohesive_energy_eV_per_atom": 4.76, "band_gap_eV": 1.76, "gap_is_direct": false, "least_direct_gap_eV": 2.23, "density_g_per_cm3": 7.83, "volume_Å3_per_atom": 18.5, "magnetic_order": "none", "formation_energy_with_spin_orbit_eV_per_atom": -1.98, "band_gap_with_spin_orbit_eV": 1.34, "least_direct_gap_with_spin_orbit_eV": 1.56, "dimensions_of_bonding": 3, "is_polar": false, "nearest_neighbours_Å": {"Bi–O": 2.24, "Y–O": 2.39, "Bi–I": 3.65}, "neighbours": {"Y": "8 O at 2.39 Å [YO₈ cube]", "Bi": "4 O at 2.24 Å and 4 I at 3.65 Å", "O": "2 Bi at 2.24 Å and 2 Y at 2.39 Å", "I": "8 Bi at 3.65 Å"}, "shortest_distances_of_other_pairs_Å": {"Y–Bi": 3.7, "Y–Y": 3.91, "Bi–Bi": 3.91}, "lowest_mixture_of_other_formulas": [{"formula": "Bi4O5I2", "space_group": "P2_1", "share_of_atoms": 0.688, "formation_energy_eV_per_atom": -1.2, "structure_is_from": "the Materials Project"}, {"formula": "Y2O3", "space_group": "Ia-3", "share_of_atoms": 0.312, "formation_energy_eV_per_atom": -3.871, "structure_is_from": "the Materials Project"}], "energy_above_that_mixture_meV_per_atom": -58}, "measured": ["Measured at an unlisted temperature: a = 3.898 Å and c = 9.552 Å (Schmidt et al., Zeitschrift für anorganische und allgemeine Chemie 626, 125, 2000; COD 1526549). The relaxed volume is 2.0% larger. In the measured cell, the relaxed fractional coordinates put every atom within 0.04 Å of its measured place.", "Measured: volume 18.14 Å³/atom (diffraction)."], "structure": {"cell": {"a": 3.91, "c": 9.681}, "sites": [["Y", "1a", 0, 0, 0], ["Bi", "2h", 0.5, 0.5, 0.2545], ["O", "4i", 0, 0.5, 0.1418], ["I", "1b", 0, 0, 0.5]], "relaxed_in": "r²SCAN", "before_relaxation": {"source": "a measured one from the Crystallography Open Database", "space_group": "P4/mmm", "cell": {"a": 3.898, "c": 9.552}, "sites": [["Y", "1a", 0, 0, 0], ["Bi", "2h", 0.5, 0.5, 0.2586], ["O", "4i", 0, 0.5, 0.142], ["I", "1b", 0, 0, 0.5]]}}, "notes_on_the_results": {"notes": ["Through its 8 O, Y shares edges with 4 Y and 8 Bi. Through its 4 O and 4 I, Bi shares faces with 5 Bi, edges with 4 Y and 4 Bi, and corners with 8 Bi.", "The formation energy is relative to hcp Y (ferromagnetic in r²SCAN, unlike the real metal; the moments lower that metal by about 40 meV per Y atom), rhombohedral Bi, O₂ molecules and solid I₂.", "The relaxed crystal is itself among the listed phases, one from the Materials Project, and the Materials Project or the COD lists a sample in its space group.", "No moments survive from a start with parallel spins.", "The band gap is indirect, from X to Γ. The least direct gap lies at Γ."]}, "run_times": {"relaxation_and_ground_state": ["r²SCAN single point, 2 runs (8 atoms): 6 s (36 k-points) and 8 s (64 k-points, spin-polarised) on 4 vCPUs.", "r²SCAN relaxation, 2 runs (8 atoms): 11 s (64 k-points, 7 steps) and 14 s (256 k-points, 3 steps) on 4 vCPUs (AMD EPYC).", "r²SCAN single point with band energies, 2 runs (8 atoms, 64 k-points): 7 s (bands at 14 k-points) and 13 s (bands at 63 k-points) on 4 vCPUs.", "r²SCAN+SOC single point with band energies (8 atoms, 36 k-points, bands at 12 k-points): 13 s on 4 vCPUs (AMD EPYC).", "r²SCAN+SOC single point with band energies (8 atoms, 36 k-points, with a search for the band edges over many further k-points): 7 s on 16 vCPUs (AMD EPYC).", "Together these used 6.7 vCPU-minutes."]}}